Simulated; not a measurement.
{"formula": "YbYGe2O7", "space_group": "C2", "property": "Bader charges", "method": {"name": "r²SCAN, with Bader's analysis of the density", "program": "our DFT code", "known_error": "In our tests on over 100 crystals, our DFT code's and VASP's mean charges of an element differed by 0.01 e in the median, and by about 0.3 e at most, in perchlorates, where our DFT code's match a calculation with all the electrons."}, "notes": ["A Bader charge is not an oxidation state: in a salt it's usually smaller, and in an alloy it also counts how the atoms share the space.", "Our own script averages the atoms' charges, and gives any maximum of the density on a bond between two like atoms of a non-metal or metalloid to those atoms.", "The values leave out spin–orbit coupling.", "The remaining notes are on the crystal's structure and ground state.", "r²SCAN binds trivalent Yb too weakly, by about 0.6 eV for each Yb atom beyond its usual error, and divalent YbCl₂ by 0.4, in our tests against measurement. It also puts Yb's filled 4f levels too high, which narrows the gap of a compound of divalent Yb or closes it.", "Beside the open 4f shell of trivalent Ce, Eu or Yb, the gap in r²SCAN usually opens at the 4f levels, and was 4 to 8 times too narrow in our tests on five oxides.", "With spin–orbit coupling a gap in r²SCAN is usually too narrow, so it needn't be nearer the real one than the gap without.", "r²SCAN can choose the wrong magnetic order, or give one to a crystal that really has none."], "caution": "The crystal's structure or ground state is in some doubt; see the notes after the results.", "values": {"mean_charges_e": {"Yb": 2.22, "Y": 2.31, "Ge": 2.51, "O": -1.36}, "mean_basin_volumes_Å3": {"Yb": 12.9, "Y": 13.2, "Ge": 7.6, "O": 15.9}}, "structure": {"cell": {"a": 6.953, "b": 9.098, "c": 4.928, "beta": 102.14}, "sites": [["Yb", "2a", 0, 0, 0], ["Y", "2a", 0, 0.613, 0], ["Ge", "4c", 0.2269, 0.3131, 0.4095], ["O", "2b", 0, 0.3474, 0.5], ["O", "4c", 0.1031, 0.8072, 0.2749], ["O", "4c", 0.2287, 0.1534, 0.2133], ["O", "4c", 0.2483, 0.4698, 0.2108]], "relaxed_in": "r²SCAN", "starting_structure": "a calculated one from the Alexandria database"}, "ground_state": {"method": "r²SCAN", "program": "our DFT code", "energy_above_hull_meV_per_atom": 36, "magnetic_order": "ferromagnetic", "kind_of_order_is_decided_in_this_method": false}, "notes_on_the_results": {"notes": ["The remaining notes are on the crystal's structure and ground state.", "The magnetic order is undecided, since the lowest states are too close to rank with confidence."]}, "run_times": {"this_property": ["Our DFT code, r²SCAN single point with Bader charges (11 atoms, 288 k-points, spin-polarised): 75 s on 16 vCPUs (Intel Xeon)."]}}